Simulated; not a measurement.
{"formula": "YSc3", "space_group": "Pmmn", "property": "Bader charges", "method": {"name": "r²SCAN, with Bader's analysis of the density", "program": "our DFT code", "known_error": "In our tests on over 100 crystals, our DFT code's and VASP's mean charges of an element differed by 0.01 e in the median, and by about 0.3 e at most, in perchlorates, where our DFT code's match a calculation with all the electrons."}, "notes": ["Sites are numbered by element in the order of the structure's list, and are given only where an element's atoms differ by 0.05 e or more.", "A Bader charge is not an oxidation state: in a salt it's usually smaller, and in an alloy it also counts how the atoms share the space.", "Our own script averages the atoms' charges, and gives any maximum of the density on a bond between two like atoms of a non-metal or metalloid to those atoms.", "Electrons between the atoms, as in an electride, count as an atom's unless the density has a maximum there.", "The remaining notes are on the crystal's structure and ground state.", "r²SCAN can give a metal moments that are too large, or that the real one lacks, and can choose the wrong order."], "structure": {"origin_choice": 2, "cell": {"a": 5.459, "b": 6.76, "c": 5.867}, "sites": [["Y", "2a", 0.25, 0.25, 0.1609], ["Sc", "2b", 0.25, 0.75, 0.1815], ["Sc", "4e", 0.25, 0.0018, 0.662]], "relaxed_in": "r²SCAN", "starting_structure": "a calculated one from the Alexandria database"}, "values": {"mean_charges_e": {"Y": 0.59, "Sc": -0.11}, "charges_of_unlike_sites_e": {"Sc1": -0.2, "Sc2": -0.06}, "mean_basin_volumes_Å3": {"Y": 25.1, "Sc": 26.9}, "electrons_outside_the_atoms_per_formula_unit": 0.26}, "ground_state": {"method": "r²SCAN", "program": "our DFT code", "energy_above_hull_meV_per_atom": 26, "magnetic_order": "ferromagnetic"}, "notes_on_the_results": {"notes": ["The density has maxima away from the nuclei, whose 0.26 electrons per formula unit belong to no atom.", "The basins leave out 2% of the cell, where the density is under 0.001 electrons per bohr³ or belongs to no atom."]}, "run_times": {"this_property": ["Our DFT code, r²SCAN single point with Bader charges (8 atoms, 432 k-points, spin-polarised): 65 s on 16 vCPUs (Intel Xeon)."]}}